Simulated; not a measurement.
{"formula": "Sr6Co5O15", "space_group": "C2", "property": "band gap", "method": {"name": "HSE06, without phonons or spin–orbit coupling", "program": "dft", "known_error": "In our tests on 44 magnetic insulators of 3d metals, HSE06 missed the measured gap, mostly an edge of absorption, by 0.7 eV on average, and was usually too wide."}, "notes": ["The least direct gap is taken within one spin.", "HSE06's band edges were sought on its k-mesh, at points where the ground state's bands lie at or near their edges, and where its own levels pointed to a narrower gap. So a place that symmetry doesn't fix is usually taken from those bands, and is only rough.", "Coordinates of k are in the reciprocal axes of the conventional cell.", "The remaining notes are on the crystal's structure and ground state.", "r²SCAN+U can choose the wrong magnetic order, or give one to a crystal that really has none.", "With a U, an order of the d orbitals can distort a crystal far more than it really does."], "caution": "The crystal's structure or ground state is in some doubt; see the notes after the results.", "values": {"band_gap_eV": 2.4, "gap_type": "indirect", "valence_top_at": "near k = (0.21, 0, 0.28)", "conduction_bottom_at": "zone-boundary point k = (1, 0, 0)", "least_direct_gap_eV": 2.44, "least_direct_gap_at": "near k = (0, 0, 0.3)", "sizes_of_the_largest_moments_within_atomic_spheres_μB": {"Co": 1.0}}, "structure": {"cell": {"a": 9.965, "b": 9.522, "c": 6.892, "beta": 93.07}, "sites": [["Sr", "2a", 0, 0, 0], ["Sr", "2b", 0, 0.8281, 0.5], ["Sr", "4c", 0.1531, 0.2977, 0.8124], ["Sr", "4c", 0.1815, 0.4616, 0.3574], ["Co", "2a", 0, 0.6371, 0], ["Co", "4c", 0.0984, 0.1423, 0.4009], ["Co", "4c", 0.2036, 0.6413, 0.7998], ["O", "2b", 0, 0.2971, 0.5], ["O", "4c", 0.0409, 0.5371, 0.78], ["O", "4c", 0.077, 0.0639, 0.6544], ["O", "4c", 0.0818, 0.7832, 0.8514], ["O", "4c", 0.1232, 0.23, 0.1557], ["O", "4c", 0.1891, 0.6048, 0.059], ["O", "4c", 0.1931, 0.99, 0.2866], ["O", "4c", 0.2218, 0.7084, 0.5403]], "relaxed_in": "r²SCAN+U (U = 2.3 eV on Co)", "starting_structure": "a calculated one from the Materials Project"}, "ground_state": {"method": "r²SCAN+U", "program": "dft", "energy_above_hull_meV_per_atom": 0, "band_gap_eV": 1.21, "magnetic_order": "ferrimagnetic", "kind_of_order_is_decided_in_this_method": false}, "notes_on_the_results": {"notes": ["Both edges belong to the minority spin.", "The remaining notes are on the crystal's structure and ground state.", "The crystal's relaxation began in space group R32 with 26 atoms in the primitive cell, and didn't keep that symmetry.", "One compound that might be among its lowest competing phases, Sr₅Co₄O₁₂ (from the Materials Project, space group P-3c1, with 126 atoms in its primitive cell), went uncalculated, so the energy above the hull may be too low.", "The magnetic order is undecided, since the lowest states are too close to rank with confidence."]}, "run_times": {"this_property": ["HSE06 single point with band energies (26 atoms, 3×3×3 k-mesh, bands at 3 k-points, spin-polarised): 15 min on 16 vCPUs (AMD EPYC)."]}}